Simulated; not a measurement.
{"formula": "MgGa2O4", "space_group": "Imma", "property": "orbital make-up of the electronic states", "method": {"name": "r²SCAN, with Löwdin's projections of the states", "program": "our DFT code", "known_error": "In our tests on 61 crystals, our DFT code and VASP agreed within 0.05 eV on a centre and 1 point on a share nine times in ten, but another choice of orbitals often changes a share by 10 to 60% of itself, and typically moves a centre by 0.1 eV, or by 0.3 for an early metal's d and 0.7 for a metal's p."}, "notes": ["Our DFT code projects the states on free atoms' orbitals, made orthogonal by Löwdin's method, and our own script averages over energy, so counts and shares are approximate.", "A shell's centre is the mean energy of the middle 80% of its filled states, over all its element's atoms, and its marks are the means around their 10% and 90% points. Its count includes its share of the bonds, so a formally empty shell has one too.", "What a shell has below the lowest energy that is counted, as in the 2s bands of N, O and F, is left out, so its count can be short.", "Energies are from the valence-band top, and states are counted down to −12 eV, or −17 for Ga 4s. A shell may have gaps between its marks, so its centre is a mean and needn't be a level. Weight in a distant band can pull a mark far out, and the centre too.", "The shares of the highest filled and the lowest empty state are means over any states that are degenerate with them. Those within 0.3 eV can differ, since a flatter band nearby can outweigh that state.", "The remaining notes are on the crystal's structure and ground state.", "The gap in r²SCAN is typically 20 to 30% too narrow, by our tests."], "caution": "Some of these results are doubtful; see the notes after them.", "values": {"filled_shells": {"Ga 4s": {"electrons_per_atom": 0.5, "centre_eV": -5.38, "lower_mark_eV": -6.6, "upper_mark_eV": -3.5}, "Ga 4p": {"electrons_per_atom": 0.8, "centre_eV": -3.24, "lower_mark_eV": -5.1, "upper_mark_eV": -1.6}, "O 2p": {"electrons_per_atom": 5.1, "centre_eV": -2.05, "lower_mark_eV": -4.9, "upper_mark_eV": -0.4}}, "shares_within_0.3_eV_of_the_valence_band_top_percent": {"O 2p": 97, "the rest": 3}, "shares_within_0.3_eV_of_the_conduction_band_bottom_percent": {"Ga 4s": 47, "O 2p": 7, "Ga 4p": 4, "the rest": 42}, "shares_of_the_highest_filled_state_percent": {"O 2p": 98, "the rest": 2}, "shares_of_the_lowest_empty_state_percent": {"Ga 4s": 49, "O 2p": 3, "Ga 4p": 3, "the rest": 45}}, "structure": {"cell": {"a": 5.814, "b": 5.898, "c": 8.241}, "sites": [["Mg", "4c", 0.25, 0.25, 0.25], ["Ga", "4a", 0, 0, 0], ["Ga", "4e", 0, 0.25, 0.6347], ["O", "8h", 0, 0.009, 0.2375], ["O", "8i", 0.2359, 0.25, 0.0003]], "relaxed_in": "r²SCAN", "starting_structure": "a calculated one from the Materials Project"}, "ground_state": {"method": "r²SCAN", "program": "our DFT code", "energy_above_hull_meV_per_atom": 6, "magnetic_order": "none"}, "notes_on_the_results": {"notes": ["The rest of the states lies in shells that aren't named, such as most elements' outer s, or in no orbital, as between the atoms. At the conduction-band bottom it is so large that the named shells are a poor description. Most metals' empty p shells aren't projected on, so their neighbours' counts and shares take in part of that weight.", "The remaining notes are on the crystal's structure and ground state.", "The crystal lies 6 meV per atom above another structure of this formula, one from OQMD in space group P4_122."]}, "run_times": {"this_property": ["Our DFT code, r²SCAN single point with density of states (14 atoms, 6×6×6 k-mesh, 12×12×12 k-mesh for the density of states): 16 s on 16 vCPUs (AMD EPYC)."]}}